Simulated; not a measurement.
{"formula": "Cu2P2O7", "space_group": "C2/m", "property": "spontaneous polarisation and its reversal", "method": {"name": "the symmetry of the structure as r²SCAN relaxed it, within 0.03 Å", "program": "dft", "known_error": "A shallow polar well can be lost in this method, as that of SbSI, a real ferroelectric, was in our tests."}, "notes": ["The remaining notes are on the crystal's structure and ground state.", "r²SCAN can choose the wrong magnetic order, or give one to a crystal that really has none."], "caution": "The crystal's structure or ground state is in some doubt; see the notes after the results.", "values": {"spontaneous_polarisation_μC_per_cm2": 0}, "structure": {"cell": {"a": 6.947, "b": 8.122, "c": 4.576, "beta": 110.08}, "sites": [["Cu", "4g", 0, 0.3118, 0], ["P", "4i", 0.199, 0, 0.4085], ["O", "2c", 0, 0, 0.5], ["O", "4i", 0.3786, 0, 0.7224], ["O", "8j", 0.2018, 0.1551, 0.2275]], "relaxed_in": "r²SCAN", "starting_structure": "a calculated one from the Materials Project"}, "ground_state": {"method": "r²SCAN", "program": "dft", "energy_above_hull_meV_per_atom": 0, "magnetic_order": "antiferromagnetic"}, "notes_on_the_results": {"notes": ["The polar starting structure relaxes into one that isn't polar, and so has nothing to reverse.", "The remaining notes are on the crystal's structure and ground state.", "The crystal's relaxation began in space group C2 with 11 atoms in the primitive cell, and ended within 0.03 Å of the higher symmetry of space group C2/m.", "Without a U, the gap in r²SCAN of a compound with moments on an open d shell can be several times too narrow."]}}